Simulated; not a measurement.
{"formula": "Mo4SnGeC2", "space_group": "P-6m2", "property": "relaxed structure and formation energy", "method": {"name": "r²SCAN", "program": "dft", "known_error": "On alloys and other crystals with few anions or none in our tests, it missed measured formation enthalpies by 0.05 eV per atom and volumes by 1.5% on average. Its competing phases and elements may have used any of our builds. Put on one zero, their energies agreed within 0.13 meV per atom in nine of ten, but about one magnetic run in fifty ended in another state."}, "notes": ["A learned potential took the relaxation's first steps, and DFT finished it. No distortion of lower symmetry was looked for, except any that an order of spins or orbitals brings, so the crystal may be unstable against one.", "The values with spin–orbit coupling rest on a further run, with no atom moved. All the others leave it out.", "The hull is built from a list of measured and predicted phases of these elements, in the same method. Most of those were relaxed by a learned potential and then loosely by DFT, which in a few left the potential's cell as it was.", "In our tests the cohesive energies of 22 transition metals missed by 0.4 eV per atom on average, and a compound carries its elements' errors in proportion.", "The states at the Fermi level are averaged over about 0.1 eV.", "A label such as Mo1 counts that element's sites, in the structure's order.", "Our list of phases has no other structure of this formula, so none was compared.", "r²SCAN puts grey tin, the reference for Sn, about 0.1 eV per atom too far below white tin, the metal (against the real difference in Mehl et al., arXiv:2010.07168). So a metal's formation energy can be about 0.1 eV too high for each Sn atom, as our fit to measured intermetallics also finds, with a wide scatter. That changes its energy above the hull only where elemental Sn is a competing phase."], "values": {"formation_energy_eV_per_atom": -0.02, "energy_above_hull_meV_per_atom": 117, "cohesive_energy_eV_per_atom": 5.63, "band_gap_eV": 0.0, "states_at_fermi_level_per_eV_per_atom": 0.56, "unenhanced_sommerfeld_coefficient_mJ_per_K2_per_mol_of_atoms": 1.33, "density_g_per_cm3": 8.87, "volume_Å3_per_atom": 14.02, "magnetic_order": "none", "formation_energy_with_spin_orbit_eV_per_atom": -0.018, "band_gap_with_spin_orbit_eV": 0.0, "states_at_fermi_level_with_spin_orbit_per_eV_per_atom": 0.56, "dimensions_of_bonding": 3, "is_polar": false, "nearest_neighbours_Å": {"Mo–C": 2.1, "Mo–Ge": 2.65, "Mo–Sn": 2.95}, "neighbours": {"Mo1": "3 C at 2.17 Å, 3 Ge at 2.65 Å and 9 Mo (3 at 2.85 and 6 at 3.18 Å)", "Mo2": "3 C at 2.10 Å, 9 Mo (3 at 2.85 and 6 at 3.18 Å) and 3 Sn at 2.95 Å", "Sn": "6 Mo at 2.95 Å and 6 Sn at 3.18 Å [anticuboctahedron]", "Ge": "6 Mo at 2.65 Å [trigonal prism]", "C": "6 Mo (3 at 2.10 and 3 at 2.17 Å) [CMo₆ octahedron, angles 84 to 98°]"}, "shortest_distances_of_other_pairs_Å": {"Ge–Ge": 3.18}, "lowest_mixture_of_other_formulas": [{"formula": "MoC", "space_group": "P-6m2", "share_of_atoms": 0.5, "formation_energy_eV_per_atom": -0.159, "structure_is_from": "the Materials Project"}, {"formula": "Mo3Ge", "space_group": "Pm-3n", "share_of_atoms": 0.3, "formation_energy_eV_per_atom": -0.155, "structure_is_from": "the Materials Project"}, {"formula": "Sn", "share_of_atoms": 0.125}, {"formula": "MoGe2", "space_group": "Pnma", "share_of_atoms": 0.075, "formation_energy_eV_per_atom": -0.144, "structure_is_from": "the Materials Project"}], "energy_above_that_mixture_meV_per_atom": 117}, "structure": {"cell": {"a": 3.18, "c": 12.808}, "sites": [["Mo", "2g", 0, 0, 0.3511], ["Mo", "2h", "1/3", "2/3", 0.1807], ["Sn", "1a", 0, 0, 0], ["Ge", "1d", "1/3", "2/3", 0.5], ["C", "2i", "2/3", "1/3", 0.2608]], "relaxed_in": "r²SCAN", "before_relaxation": {"source": "a calculated one from the Open Quantum Materials Database", "space_group": "P-6m2", "cell": {"a": 3.177, "c": 13.007}, "sites": [["Mo", "2g", 0, 0, 0.3478], ["Mo", "2h", "1/3", "2/3", 0.1778], ["Sn", "1a", 0, 0, 0], ["Ge", "1d", "1/3", "2/3", 0.5], ["C", "2i", "2/3", "1/3", 0.2596]]}}, "notes_on_the_results": {"notes": ["Through its 3 C, each Mo shares edges with 3 Mo, and corners with 9 Mo (Mo–C–Mo 94 to 177°). That count leaves out Sn and Ge.", "The formation energy is relative to bcc Mo, grey Sn, diamond Ge and graphite.", "No lower state came from starting with parallel or opposed spins. The first, coarse run had moments, which died in the relaxation."]}, "run_times": {"relaxation_and_ground_state": ["The learned potential PET-MAD, first guess at the structure, which DFT may not use (8 atoms): 15 s on 4 vCPUs (Intel Xeon).", "r²SCAN single point, 11 runs: from 7 s (8 atoms, 363 k-points, light settings) to 36 s (16 atoms, 242 k-points, spin-polarised, light settings) on 4 vCPUs, summing to 2.2 min.", "r²SCAN single point, 2 runs (16 atoms, spin-polarised, light settings): 16 s (216 k-points) and 24 s (288 k-points) on 16 vCPUs.", "r²SCAN relaxation, 2 runs (8 atoms, 432 k-points, spin-polarised, 7 steps): 15 s each on 16 vCPUs (AMD EPYC).", "r²SCAN single point with band energies (8 atoms, 432 k-points, bands at 164 k-points): 20 s on 4 vCPUs (AMD EPYC).", "r²SCAN single point with density of states (8 atoms, 243 k-points, 1,944-point k-mesh for the density of states): 18 s on 4 vCPUs (AMD EPYC).", "r²SCAN+SOC single point with density of states (8 atoms, 243 k-points, 1,944-point k-mesh for the density of states): 15 s on 16 vCPUs (Intel Xeon).", "Together these used 35 vCPU-minutes."]}}